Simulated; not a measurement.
{"formula": "Ti2Pd2In", "space_group": "P4/mbm", "property": "plasma frequency and Fermi velocity", "method": {"name": "r²SCAN", "program": "The DFT code and BoltzTraP2 26.3.1", "known_error": "In our tests on 28 metals, its plasma frequencies missed the measured ones by 13% in the median and were mostly too high, most of all in the magnets Fe and FeSn, at 1.7 and 2.6 times the measured."}, "notes": ["BoltzTraP2 interpolated the bands from 315 irreducible k-points. The sums over the Fermi surface are at 300 K, without spin–orbit coupling. The plasma frequency is Drude's, unscreened. All electrons are taken to have one mean free path λ, which isn't calculated. Correlations that make electrons heavier are left out.", "These are the figures of the magnetic order that is given, and can change much with that order."], "caution": "The crystal's structure or ground state is in some doubt; see the notes after the results.", "values": {"plasma_frequency_eV": 3.64, "rms_fermi_velocity_1e5_m_per_s": 3.43, "resistivity_times_mean_free_path_1e-16_ohm_m2": 13.9, "lowest_plasma_frequency_eV": 2.62, "highest_plasma_frequency_eV": 5.11, "resistivity_times_mean_free_path_along_best_axis_1e-16_ohm_m2": 8.23, "resistivity_times_mean_free_path_along_worst_axis_1e-16_ohm_m2": 21.3, "spin_polarisation_of_current_percent": 6}, "structure": {"cell": {"a": 7.343, "c": 3.141}, "sites": [["Ti", "4g", 0.1673, 0.6673, 0], ["Pd", "4h", 0.3701, 0.8701, 0.5], ["In", "2b", 0, 0, 0.5]], "relaxed_in": "r²SCAN", "starting_structure": "a calculated one from the Alexandria database"}, "ground_state": {"method": "r²SCAN", "program": "dft", "energy_above_hull_meV_per_atom": 7, "magnetic_order": "ferromagnetic", "kind_of_order_is_decided_in_this_method": false}, "notes_on_the_results": {"notes": ["The plasma frequency is 2.62 eV in the ab plane and 5.11 along c, with a root mean square of 3.64.", "The resistivity times λ is 21.3 × 10⁻¹⁶ Ω m² in the ab plane and 8.23 along c, with a harmonic mean of 13.9.", "The mean plasma frequency is 2.65 eV for the majority spin and 2.49 eV for the minority spin, which add in squares. In these sums the two spins have 0.45 and 0.28 states per eV and atom, with root-mean-square velocities of 3.19 and 3.78 × 10⁵ m/s. With one relaxation time, the current's spin polarisation is 6%, in favour of the majority spin.", "The remaining notes are on the crystal's structure and ground state.", "The crystal lies 7 meV per atom above another structure of this formula, one built by analogy with a form of Ti₂Ni₂In, in space group P4_2/mnm.", "The magnetic order is undecided, since the lowest states are too close to rank with confidence. DFT often gives a metal weak moments that the real one lacks, so this one's may not be real."]}, "run_times": {"this_property": ["r²SCAN single point with band energies, 5 runs (10 atoms, 512 k-points, spin-polarised): from 15 s (bands at 60 k-points) to 47 s (bands at 320 k-points) on 16 vCPUs (AMD EPYC), summing to 2.6 min.", "BoltzTraP2, band interpolation and Boltzmann transport, 3 runs (10 atoms, 16 bands): from 4 s (60 irreducible k-points) to 7 s (315 irreducible k-points) on 4 vCPUs (AMD EPYC), summing to 16 s.", "Together these used 43 vCPU-minutes."]}}